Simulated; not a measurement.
{"formula": "YW2MoO8", "space_group": "P2/c", "property": "relaxed structure and formation energy", "method": {"name": "r²SCAN+U (U = 3 eV on W and 2.7 eV on Mo)", "program": "dft", "known_error": "On oxides and halides with a U in our tests, it missed measured formation enthalpies by 0.03 eV per atom and volumes by 1% on average. Its competing phases and elements may have used one too. Put on one zero, their energies agreed within 0.13 meV per atom in nine of ten, but about one magnetic run in fifty ended in another state."}, "notes": ["DFT took every step of the relaxation. No distortion of lower symmetry was looked for, except any that an order of spins or orbitals brings, so the crystal may be unstable against one.", "The values with spin–orbit coupling rest on a further run, with no atom moved and the spins started along c. All the others leave it out.", "The hull is built from a list of measured and predicted phases of these elements, in the same method. Most of those were relaxed by a learned potential and then loosely by DFT, which in a few left the potential's cell as it was.", "The energies of the metals with a U, and of O₂, F₂ and Cl₂, each have a shift that is fitted to measured formation enthalpies.", "A label such as O1 counts that element's sites, in the structure's order.", "The formation energy is relative to hcp Y (ferromagnetic in r²SCAN, unlike the real metal; the moments lower that metal by about 40 meV per Y atom), W's fitted energy, Mo's fitted energy and O₂'s fitted energy.", "Its gap is called direct or indirect in the zone of the magnetic cell, which is twice as large as the crystal's primitive cell and folds its bands.", "The formation energy isn't corrected for spin–orbit coupling.", "The gap in r²SCAN+U may be too narrow, but a U on Mo or W can also open a gap in a crystal that is really a metal.", "The magnetic orders were compared without spin–orbit coupling, which is strong on W, and can change which is lowest.", "r²SCAN+U can choose the wrong magnetic order, or give one to a crystal that really has none."], "caution": "Some of these results are doubtful; see the notes after them.", "values": {"formation_energy_eV_per_atom": -2.487, "energy_above_hull_meV_per_atom": 63, "band_gap_eV": 1.74, "gap_is_direct": false, "least_direct_gap_eV": 1.76, "density_g_per_cm3": 7.66, "volume_Å3_per_atom": 12.3, "magnetic_order": "antiferromagnetic", "kind_of_order_is_decided_in_this_method": false, "net_moment_μB_per_formula_unit": 0.0, "band_gap_with_spin_orbit_eV": 1.7, "dimensions_of_bonding": 3, "is_polar": false, "nearest_neighbours_Å": {"W–O": 1.86, "Mo–O": 2.09, "Y–O": 2.18}, "neighbours": {"Y": "6 O (2 at 2.18, 2 at 2.28 and 2 at 2.31 Å) [YO₆ octahedron, angles 77 to 114°]", "W": "6 O at 1.86 to 2.11 Å [WO₆ octahedron, uneven bonds, angles 73 to 103°]", "Mo": "6 O (2 at 2.09, 2 at 2.17 and 2 at 2.18 Å) [MoO₆ octahedron, angles 83 to 105°]", "O1": "2 W at 2.00 and 2.11 Å and 1 Mo at 2.18 Å", "O2 and O3": "1 W at 1.86 to 1.92 Å, 1 Mo at 2.09 to 2.17 Å and 1 Y at 2.28 to 2.31 Å", "O4": "2 W at 2.00 and 2.06 Å and 1 Y at 2.18 Å"}, "shortest_distances_of_other_pairs_Å": {"W–W": 3.18, "Y–Mo": 3.29, "W–Mo": 3.65, "Y–W": 3.66}, "lowest_mixture_of_other_formulas": [{"formula": "WMoO4", "space_group": "Cmmm", "share_of_atoms": 0.5, "formation_energy_eV_per_atom": -2.111, "structure_is_by_analogy": true}, {"formula": "Y2WO6", "space_group": "P2/c", "share_of_atoms": 0.375, "formation_energy_eV_per_atom": -3.321, "structure_is_from": "the Materials Project"}, {"formula": "WO2", "space_group": "P4_2/mnm", "share_of_atoms": 0.125, "formation_energy_eV_per_atom": -1.988, "structure_is_from": "the Materials Project"}], "energy_above_that_mixture_meV_per_atom": 63}, "structure": {"cell": {"a": 5.288, "b": 5.681, "c": 10.953, "beta": 116.24}, "sites": [["Y", "2e", 0, 0.1771, 0.25], ["W", "4g", 0.2418, 0.3391, 0.9959], ["Mo", "2f", 0.5, 0.834, 0.25], ["O", "4g", 0.1699, 0.3991, 0.6131], ["O", "4g", 0.2487, 0.1208, 0.1239], ["O", "4g", 0.271, 0.1363, 0.8631], ["O", "4g", 0.3282, 0.3861, 0.4073]], "relaxed_in": "r²SCAN+U (U = 3 eV on W and 2.7 eV on Mo)", "before_relaxation": {"source": "a calculated one from the Materials Project", "space_group": "P2/c", "cell": {"a": 5.385, "b": 5.822, "c": 11.108, "beta": 116.47}, "sites": [["Y", "2e", 0, 0.1695, 0.25], ["W", "4g", 0.244, 0.344, 0.9966], ["Mo", "2f", 0.5, 0.8399, 0.25], ["O", "4g", 0.1718, 0.3935, 0.6104], ["O", "4g", 0.2487, 0.1257, 0.1262], ["O", "4g", 0.2677, 0.1357, 0.8628], ["O", "4g", 0.3256, 0.3882, 0.403]]}}, "notes_on_the_results": {"notes": ["The lowest orders lie so close that the rougher and the final runs rank them differently, so the kind of order isn't decided.", "Through its 6 O, Y shares edges with 2 Mo, and corners with 8 W. Through its 6 O, W shares edges with 2 W, and corners with 4 Y and 4 Mo. Through its 6 O, Mo shares edges with 2 Y, and corners with 8 W.", "Started from a learned potential's guess instead, DFT ends with 10 of the 24 atoms over 0.15 Å from the places that are given, by up to 0.24 Å for O, in a cell that is strained by up to 3%, and with other spins. That is 30 meV higher for all 24 atoms together, though on another k-mesh.", "Learned potentials relaxed some other structures of this formula and put them higher, and DFT didn't calculate them, so one may still be lower.", "Occupations of the d shells' natural orbitals, out of 1 for each spin, with U = 2.7 eV on Mo and 3 eV on W: W, majority 0.97, 0.38, 0.35, 0.31, 0.29 and minority 0.36, 0.34, 0.28, 0.24, 0.19; Mo, majority 0.97 × 3, 0.30, 0.28 and minority 0.26, 0.22, 0.11, 0.09, 0.08.", "The electrons with a U may settle in several states, and this is the lowest that a search found in this cell.", "A U works against bonds between atoms of Mo or W, and favours moments in their place. In our tests the U stretched the Mo–Mo pairs of four halides 0.6 to 0.7 Å beyond their measured lengths, which r²SCAN alone missed by 0.2 to 0.3. It stretched two other crystals' by 0.2, and left several as they were. In this crystal, atoms of Mo or W have moments, and their polyhedra share edges or faces. Not all such neighbours really bond. But if these do, their moments, their couplings and the gap may be false, and a form with shorter bonds may be more stable. An oxide may also seem much more stable than it is: of 36 with such moments, the U lowered the energy above the hull in 28, and by over 100 meV per atom in 11."]}, "run_times": {"relaxation_and_ground_state": ["The learned potential PET-MAD, first guess at the structure, which DFT may not use (24 atoms): 14 s on 4 vCPUs (AMD EPYC).", "r²SCAN+U single point, 19 runs (24 atoms): from 14 s (36 k-points, light settings) to 83 s (128 k-points, spin-polarised) on 4 vCPUs, summing to 7.7 min.", "r²SCAN+U single point, 46 runs (spin-polarised): from 11 s (24 atoms, 36 k-points) to 2.8 min (48 atoms, 48 k-points, light settings) on 16 vCPUs (AMD EPYC), summing to 23 min.", "r²SCAN+U search for the lowest filling of the orbitals, 3 runs (24 atoms, spin-polarised, light settings): from 19 s to 6.9 min (both of those: 12 k-points) on 4 vCPUs, summing to 9.1 min.", "r²SCAN+U search for the lowest filling of the orbitals (48 atoms, 9 k-points, spin-polarised, light settings): 20 s on 16 vCPUs (AMD EPYC).", "r²SCAN+U relaxation, 9 runs (spin-polarised): from 15 s (24 atoms, 24 k-points, 7 steps) to 4.0 min (24 atoms, 140 k-points, 10 steps) on 16 vCPUs, summing to 14 min.", "r²SCAN+U relaxation (24 atoms, 36 k-points, spin-polarised, 11 steps): 2.4 min on 4 vCPUs (Intel Xeon 6975P-C).", "r²SCAN+U single point (24 atoms, 140 k-points, spin-polarised): 13 s on one H100 GPU.", "r²SCAN+U single point, 16 runs (spin-polarised, light settings): from 46 s to 98 s (both of those: 48 atoms, 48 k-points) on 16 vCPUs (AMD EPYC), summing to 19 min.", "r²SCAN+U single point with band energies, 4 runs (48 atoms, spin-polarised): from 33 s (12 k-points, bands at 14 k-points) to 1.7 min (64 k-points, bands at 61 k-points) on 16 vCPUs (AMD EPYC), summing to 4.4 min.", "r²SCAN+U+SOC single point with band energies (48 atoms, 12 k-points, bands at 14 k-points): 9.8 min on 16 vCPUs (AMD EPYC).", "Together these used 20 vCPU-hours and 13 s of an H100."]}}